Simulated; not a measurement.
{"formula": "Y2TeO6", "space_group": "P2_12_12_1", "property": "orbital make-up of the electronic states", "method": {"name": "r²SCAN, with Löwdin's projections of the states", "program": "our DFT code", "known_error": "In our tests on 61 crystals, our DFT code and VASP agreed within 0.05 eV on a centre and 1 point on a share nine times in ten, but another choice of orbitals often changes a share by 10 to 60% of itself, and typically moves a centre by 0.1 eV, or by 0.3 for an early metal's d and 0.7 for a metal's p."}, "notes": ["Our DFT code projects the states on free atoms' orbitals, made orthogonal by Löwdin's method, and our own script averages over energy, so counts and shares are approximate.", "A shell's centre is the mean energy of the middle 80% of its filled states, over all its element's atoms, and its marks are the means around their 10% and 90% points. Its count includes its share of the bonds, so a formally empty shell has one too.", "What a shell has below the lowest energy that is counted, as in the 2s bands of N, O and F, is left out, so its count can be short.", "Energies are from the valence-band top, and states are counted down to −12 eV, or −17 for Te 5s. A shell may have gaps between its marks, so its centre is a mean and needn't be a level. Weight in a distant band can pull a mark far out, and the centre too.", "The shares of the highest filled and the lowest empty state are means over any states that are degenerate with them. Those within 0.3 eV can differ, since a flatter band nearby can outweigh that state.", "The rest of the states lies in shells that aren't named, such as most elements' outer s, or in no orbital, as between the atoms. Most metals' empty p shells aren't projected on, so their neighbours' counts and shares take in part of that weight.", "The d shell of Y is wide enough to take in part of the neighbours' states, so its weight in the filled states can be too high.", "These states are calculated without spin–orbit coupling, which would split Te 5p.", "The remaining notes are on the crystal's structure and ground state.", "The gap in r²SCAN is typically 20 to 30% too narrow, by our tests."], "caution": "The crystal's structure or ground state is in some doubt; see the notes after the results.", "structure": {"cell": {"a": 5.264, "b": 9.074, "c": 9.944}, "sites": [["Y", "4a", 0.02, 0.1037, 0.4619], ["Y", "4a", 0.0381, 0.2173, 0.8649], ["Te", "4a", 0.0386, 0.4949, 0.352], ["O", "4a", 0.0858, 0.8452, 0.0289], ["O", "4a", 0.1676, 0.9482, 0.2985], ["O", "4a", 0.1824, 0.6402, 0.8214], ["O", "4a", 0.1874, 0.6402, 0.2386], ["O", "4a", 0.2321, 0.1139, 0.0701], ["O", "4a", 0.2428, 0.5853, 0.4944]], "relaxed_in": "r²SCAN", "starting_structure": "a measured one from the Crystallography Open Database"}, "values": {"filled_shells": {"Y 4d": {"electrons_per_atom": 1.1, "centre_eV": -2.38, "lower_mark_eV": -5.0, "upper_mark_eV": -0.8}, "Te 5s": {"electrons_per_atom": 0.7, "centre_eV": -8.63, "lower_mark_eV": -8.8, "upper_mark_eV": -8.2}, "Te 5p": {"electrons_per_atom": 1.2, "centre_eV": -4.84, "lower_mark_eV": -5.2, "upper_mark_eV": -3.9}, "O 2p": {"electrons_per_atom": 5.0, "centre_eV": -1.86, "lower_mark_eV": -4.7, "upper_mark_eV": -0.4}}, "shares_within_0.3_eV_of_the_valence_band_top_percent": {"O 2p": 96, "Y 4d": 3, "the rest": 1}, "shares_within_0.3_eV_of_the_conduction_band_bottom_percent": {"O 2p": 34, "Te 5s": 27, "Y 4d": 9, "the rest": 30}, "shares_of_the_highest_filled_state_percent": {"O 2p": 96, "Y 4d": 2, "the rest": 1}, "shares_of_the_lowest_empty_state_percent": {"O 2p": 30, "Te 5s": 25, "Y 4d": 6, "the rest": 39}}, "ground_state": {"method": "r²SCAN", "program": "our DFT code", "energy_above_hull_meV_per_atom": 0, "magnetic_order": "none"}, "notes_on_the_results": {"notes": ["The remaining notes are on the crystal's structure and ground state.", "Learned potentials relaxed some other structures of this formula and put them higher, and DFT didn't calculate them, so one may still be lower."]}, "run_times": {"this_property": ["Our DFT code, r²SCAN single point with density of states (36 atoms, 45 k-points, 396-point k-mesh for the density of states): 2.0 min on 16 vCPUs (AMD EPYC)."]}}